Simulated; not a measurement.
{"formula": "SrLaCuTe3", "space_group": "P2_1/m", "property": "Bader charges", "method": {"name": "r²SCAN+rVV10, with Bader's analysis of the density", "program": "our DFT code", "known_error": "In our tests on over 100 crystals, our DFT code's and VASP's mean charges of an element differed by 0.01 e in the median, and by about 0.3 e at most, in perchlorates, where our DFT code's match a calculation with all the electrons."}, "notes": ["Sites are numbered by element in the order of the structure's list, and are given only where an element's atoms differ by 0.05 e or more.", "A Bader charge is not an oxidation state: in a salt it's usually smaller, and in an alloy it also counts how the atoms share the space.", "Our own script averages the atoms' charges, and gives any maximum of the density on a bond between two like atoms of a non-metal or metalloid to those atoms.", "The values leave out spin–orbit coupling.", "The remaining notes are on the crystal's structure and ground state.", "r²SCAN+rVV10 puts Cu's and Ag's filled d levels too high, so such a compound's gap is typically 0.6 to 1.1 eV too narrow, and can close."], "caution": "The crystal's structure or ground state is in some doubt; see the notes after the results.", "structure": {"cell": {"a": 9.39, "b": 4.413, "c": 9.71, "beta": 101.78}, "sites": [["Sr", "2e", 0.1766, 0.25, 0.2379], ["La", "2e", 0.6719, 0.25, 0.1707], ["Cu", "2e", 0.0771, 0.25, 0.5793], ["Te", "2e", 0.0932, 0.25, 0.8601], ["Te", "2e", 0.575, 0.25, 0.8269], ["Te", "2e", 0.7907, 0.25, 0.4958]], "relaxed_in": "r²SCAN+rVV10", "starting_structure": "a calculated one from the Open Quantum Materials Database"}, "values": {"mean_charges_e": {"Sr": 1.49, "La": 1.72, "Cu": 0.17, "Te": -1.13}, "charges_of_unlike_sites_e": {"Te1": -1.18, "Te2": -1.28, "Te3": -0.92}, "mean_basin_volumes_Å3": {"Sr": 20.6, "La": 23.1, "Cu": 16.1, "Te": 44.9}}, "ground_state": {"method": "r²SCAN+rVV10", "program": "our DFT code", "energy_above_hull_meV_per_atom": 62, "magnetic_order": "none"}, "notes_on_the_results": {"notes": ["The remaining notes are on the crystal's structure and ground state.", "The crystal's relaxation moved far from the starting structure."]}, "run_times": {"this_property": ["Our DFT code, r²SCAN+rVV10 single point with Bader charges (12 atoms, 100 k-points): 9 s on 16 vCPUs (AMD EPYC)."]}}